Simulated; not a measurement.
{"formula": "Y2IrSe", "space_group": "R-3m", "property": "orbital make-up of the electronic states", "method": {"name": "r²SCAN, with Löwdin's projections of the states", "program": "our DFT code", "known_error": "In our tests on 61 crystals, our DFT code and VASP agreed within 0.05 eV on a centre and 1 point on a share nine times in ten, but another choice of orbitals often changes a share by 10 to 60% of itself, and typically moves a centre by 0.1 eV, or by 0.3 for an early metal's d and 0.7 for a metal's p."}, "notes": ["Our DFT code projects the states on free atoms' orbitals, made orthogonal by Löwdin's method, and our own script averages over energy, so counts and shares are approximate.", "A shell's centre is the mean energy of the middle 80% of its filled states, over all its element's atoms, and its marks are the means around their 10% and 90% points. Its count includes its share of the bonds, so a formally empty shell has one too.", "Energies are from the Fermi level, and states are counted down to −12 eV, or −17 for Y 4d and Se 4p. A shell may have gaps between its marks, so its centre is a mean and needn't be a level. Weight in a distant band can pull a mark far out, and the centre too.", "Densities of states are of both spins, and are converged to about 5%, except beside narrow peaks and in dips. Those at the Fermi level are averaged over about 0.1 eV, so beside a steep edge they take in its tail.", "The rest of the states lies in shells that aren't named, such as most elements' outer s, or in no orbital, as between the atoms. Most metals' empty p shells aren't projected on, so their neighbours' counts and shares take in part of that weight.", "The d shell of Y is wide enough to take in part of the neighbours' states, so its weight in the filled states and at the Fermi level can be too high.", "These states are calculated without spin–orbit coupling, which would split Ir 5d and Se 4p."], "structure": {"cell": {"a": 3.994, "c": 20.897}, "sites": [["Y", "6c", 0, 0, 0.2582], ["Ir", "3a", 0, 0, 0], ["Se", "3b", 0, 0, 0.5]], "relaxed_in": "r²SCAN", "starting_structure": "a calculated one from the Alexandria database"}, "values": {"filled_shells": {"Y 4d": {"electrons_per_atom": 1.9, "centre_eV": -3.03, "lower_mark_eV": -6.2, "upper_mark_eV": -0.5}, "Ir 5d": {"electrons_per_atom": 8.3, "centre_eV": -2.42, "lower_mark_eV": -3.3, "upper_mark_eV": -1.6}, "Se 4p": {"electrons_per_atom": 4.7, "centre_eV": -3.93, "lower_mark_eV": -5.1, "upper_mark_eV": -2.4}}, "states_at_the_fermi_level_per_eV_per_atom": 0.58, "mean_states_per_eV_per_atom_in_ranges_from_the_fermi_level": {"−1.5 to 0 eV": 0.23, "−0.3 to 0 eV": 0.48, "0 to 0.3 eV": 0.62, "0 to 1.5 eV": 0.51}, "shares_at_the_fermi_level_percent": {"Y 4d": 63, "Ir 5d": 8, "Se 4p": 6, "the rest": 23}, "states_at_the_fermi_level_per_eV_per_atom_of_its_element": {"Y 4d": 0.74, "Ir 5d": 0.19, "Se 4p": 0.14}}, "ground_state": {"method": "r²SCAN", "program": "our DFT code", "energy_above_hull_meV_per_atom": 85, "magnetic_order": "none"}, "notes_on_the_results": {"notes": ["Within 1.5 eV of the Fermi level the density of states, per eV and atom and averaged over about 0.1 eV, is highest (0.91) at the lower end of that range. Within 1.5 eV of the Fermi level it is lowest (0.013) at −1.20 eV."]}, "run_times": {"this_property": ["Our DFT code, r²SCAN single point with density of states (4 atoms, 10×10×10 k-mesh, 19×19×19 k-mesh for the density of states): 10 s on 16 vCPUs (AMD EPYC)."]}}